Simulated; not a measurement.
{"material": "amorphous As₃₈Ge₂₉Se₃₃", "family": "infrared chalcogenide glasses", "design": {"base": "As", "second": "Ge", "second_percent": 29, "third": "Se", "third_percent": 33, "fourth": null, "fourth_percent": 0}, "nominal_atomic_percent": {"As": 38.0, "Ge": 29.0, "Se": 33.0}, "method": "One cell of this glass, which learned potentials quenched from the melt and DFT then relaxed. One cell's values scatter about the glass's. The melts were cooled under a load, which was chosen to bring six trial glasses near their measured densities. So fast a quench leaves more disorder than a real glass has, and the composition may really crystallise or unmix. VASP then calculated the cells in r²SCAN+rVV10 at one k-point, without spin. A cell counts as relaxed if no force is over 0.15 eV/Å. A learned potential proposes how the ions follow a strain or a field, and directions in which it slides are pinned. That can leave one cell's modulus a fifth too high. The moduli are Voigt's averages, an upper bound. Neighbours are counted within 0.4 Å of the sum of their covalent radii but not across four-membered rings, and their means are over the atoms. The mean bond length averages each kind of bond's median. The formation energy is from the elements' crystals and molecules, whose runs had their own cutoff and k-meshes, with no correction. The electrons' responses are plain r²SCAN's. The spectrum is of independent electrons on a finer mesh, with the empty bands raised by HSE06's shift. Tauc's line is fitted where α is 100,000 to 400,000 per cm. The index is at 1550 nm, from that spectrum alone. The index leaves out the defects' absorption, below the Tauc gap or under 0.25 eV in r²SCAN. A nearly gapless cell's index can be a fifth from the others'.", "check_against_measurements": {"summary": "Against measurements on chalcogenide films and glasses, this method's mean error, and its root-mean-square error in a change, were: density 3% low and 4% (32 cases, and 1 with no value); Young's modulus 14% low and 20% (32 cases); index 7% high and 11% (18 cases); dielectric constant κ 4% high and 24% (8 cases, and 2 with no value); Tauc gap 22% low and 29% (27 cases). Over amorphous materials of all sorts, they were 1% high and 2% for 50 bond lengths, and 1% high and 13% for 53 coordination numbers. Between like materials the Tauc gap did no better than predicting no change. There were too few cases to judge dielectric constant κ. No formation energy or thermal conductivity was compared.", "properties": {"density": {"bar": "met", "least_change_taken_as_resolved": "10%"}, "Young's modulus": {"bar": "missed, with an error in a change of 20%, against a bar of 13% and 44% for predicting no change", "least_change_taken_as_resolved": "22%"}, "refractive index": {"bar": "missed, with an error in a change of 11%, against a bar of 3.5% and 22% for predicting no change", "least_change_taken_as_resolved": "13%"}, "mean bond length": {"bar": "missed, with an error in a change of 2.7% among films, against a bar of 2% and 22% for predicting no change", "least_change_taken_as_resolved": "4%"}, "mean coordination number": {"bar": "missed, with an error in a change of 13% (15% among films), against a bar of 10% and 69% for predicting no change", "least_change_taken_as_resolved": "17%"}}, "failed": {"Tauc gap, between like materials": "an error in a change of 29%, against a bar of 9% and 24% for predicting no change"}}, "atoms_in_the_cell": {"As": 38, "Ge": 29, "Se": 33}, "density_g_per_cm3": 4.755, "youngs_modulus_gpa": 29.232, "mean_coordination": 2.96, "mean_bond_length_angstrom": 2.457, "formation_energy_ev_per_atom": -0.033, "refractive_index": 3.679, "tauc_gap_ev": 0.86, "bulk_modulus_gpa": 20.908, "shear_modulus_gpa": 11.536, "hse06_gap_between_levels_at_gamma_ev": 0.627, "failures": ["It gave no response to a field. Its gap in r²SCAN is under 0.25 eV, which is too narrow for a finite field."], "structure_from_the_learned_potential": {"cubic_cell_side_angstrom": 13.786, "positions_angstrom": {"As": [[1.79, 13.545, 10.982], [13.171, 6.451, 4.838], [1.511, 10.525, 4.623], [13.652, 8.82, 2.021], [5.41, 2.45, 6.867], [11.331, 12.234, 1.137], [7.28, 1.387, 5.744], [1.459, 0.104, 5.434], [4.992, 7.608, 12.073], [12.989, 0.54, 4.386], [0.935, 12.911, 7.683], [6.146, 1.365, 8.965], [4.822, 4.964, 9.169], [10.009, 11.337, 5.51], [0.738, 10.554, 12.923], [6.434, 12.802, 5.818], [10.127, 2.78, 3.476], [3.03, 11.848, 0.74], [13.038, 3.382, 6.544], [9.22, 1.577, 7.306], [3.073, 13.478, 8.843], [10.327, 5.125, 2.711], [8.355, 12.142, 7.195], [1.049, 11.247, 10.603], [2.736, 2.271, 13.696], [13.429, 6.94, 0.396], [13.093, 12.169, 2.909], [7.523, 9.702, 10.321], [8.057, 3.011, 8.974], [5.08, 3.107, 0.05], [13.219, 5.831, 7.25], [8.395, 8.392, 4.737], [2.768, 7.389, 11.042], [4.504, 2.764, 10.192], [13.608, 2.388, 2.813], [5.847, 8.03, 9.766], [6.314, 5.906, 10.88], [6.647, 4.497, 7.563]], "Ge": [[1.064, 13.107, 1.497], [0.978, 4.857, 10.024], [10.313, 10.03, 1.54], [8.08, 9.812, 7.936], [9.631, 4.128, 13.051], [3.04, 6.373, 1.831], [2.57, 2.072, 8.794], [7.844, 10.268, 2.057], [1.543, 10.58, 7.084], [8.879, 5.99, 4.56], [1.104, 8.085, 4.102], [4.607, 12.302, 2.674], [11.869, 10.51, 8.395], [7.077, 12.665, 13.334], [2.031, 1.473, 2.13], [3.742, 9.938, 10.062], [12.091, 10.933, 12.905], [5.947, 1.915, 2.065], [11.44, 4.237, 10.604], [1.659, 2.317, 6.497], [10.331, 0.603, 12.241], [12.309, 11.819, 10.539], [10.527, 3.198, 5.918], [3.344, 13.729, 12.955], [7.275, 12.325, 3.424], [1.425, 8.212, 12.975], [11.626, 1.241, 0.55], [0.289, 4.209, 4.421], [7.633, 2.849, 3.704]], "Se": [[11.935, 3.602, 13.253], [6.874, 8.29, 2.883], [5.816, 11.372, 10.207], [9.672, 5.78, 11.411], [9.699, 13.102, 3.959], [6.737, 4.944, 4.285], [7.663, 0.214, 1.541], [3.883, 10.724, 4.373], [3.01, 8.571, 0.955], [8.479, 4.953, 1.182], [6.355, 10.515, 0.187], [4.141, 0.952, 3.457], [3.693, 9.856, 7.635], [6.833, 8.275, 6.559], [13.748, 0.335, 13.379], [5.027, 5.315, 1.092], [10.706, 8.994, 13.2], [3.245, 6.994, 4.096], [1.029, 5.209, 1.354], [9.027, 12.341, 12.074], [0.546, 2.528, 10.025], [2.598, 3.891, 5.0], [11.476, 8.718, 3.166], [10.272, 8.816, 7.855], [12.931, 6.166, 10.654], [11.861, 12.26, 6.746], [1.751, 5.66, 7.914], [2.573, 5.062, 11.724], [9.953, 5.42, 6.609], [8.505, 2.189, 12.24], [5.597, 0.367, 12.257], [11.509, 0.252, 10.106], [13.756, 9.066, 8.065]]}}, "structure_relaxed_by_dft": {"cubic_cell_side_angstrom": 13.821, "positions_angstrom": {"As": [[1.692, 13.566, 10.998], [13.184, 6.288, 4.82], [1.581, 10.483, 4.732], [13.679, 8.823, 2.104], [5.531, 2.47, 6.952], [11.357, 12.238, 1.232], [7.402, 1.424, 5.77], [1.561, 13.807, 5.51], [4.718, 8.173, 11.693], [13.105, 0.449, 4.477], [1.01, 12.924, 7.781], [6.316, 1.429, 9.067], [4.967, 4.987, 9.287], [10.071, 11.415, 5.547], [0.687, 10.594, 13.011], [6.471, 12.895, 5.841], [10.021, 2.85, 3.455], [2.985, 11.859, 0.716], [13.084, 3.188, 6.66], [9.354, 1.597, 7.287], [3.158, 13.451, 8.988], [10.287, 5.174, 2.682], [8.387, 12.226, 7.233], [0.936, 11.247, 10.676], [2.66, 2.267, 13.699], [13.371, 6.981, 0.425], [13.198, 12.134, 2.989], [7.599, 9.628, 10.244], [8.243, 3.037, 8.969], [5.012, 3.049, 13.781], [13.217, 5.689, 7.224], [8.435, 8.431, 4.643], [2.475, 7.561, 10.883], [4.697, 2.801, 10.357], [13.662, 2.299, 2.867], [5.891, 8.024, 9.494], [6.282, 6.178, 11.02], [6.77, 4.532, 7.61]], "Ge": [[1.059, 13.152, 1.523], [1.021, 4.858, 9.991], [10.316, 10.046, 1.642], [8.163, 9.86, 7.878], [9.596, 4.158, 13.029], [2.963, 6.288, 1.751], [2.807, 2.101, 8.86], [7.831, 10.303, 2.082], [1.616, 10.592, 7.215], [8.833, 6.013, 4.531], [1.099, 8.008, 4.178], [4.609, 12.272, 2.643], [11.918, 10.567, 8.429], [7.033, 12.676, 13.363], [2.046, 1.472, 2.147], [3.88, 10.519, 10.309], [12.073, 10.951, 13.008], [5.881, 1.905, 2.031], [11.483, 4.166, 10.566], [1.717, 2.257, 6.609], [10.347, 0.605, 12.348], [12.261, 11.836, 10.641], [10.598, 3.272, 5.846], [3.259, 13.746, 12.956], [7.305, 12.356, 3.447], [1.316, 8.234, 12.977], [11.646, 1.281, 0.636], [0.352, 4.047, 4.563], [7.554, 2.869, 3.674]], "Se": [[11.895, 3.636, 13.274], [6.847, 8.308, 2.844], [6.157, 11.528, 10.228], [9.597, 5.702, 11.271], [9.725, 13.126, 3.93], [6.673, 4.961, 4.331], [7.627, 0.178, 1.55], [3.945, 10.656, 4.336], [3.014, 8.476, 0.841], [8.462, 5.093, 1.094], [6.355, 10.517, 0.176], [4.126, 0.903, 3.468], [3.759, 9.916, 7.927], [6.883, 8.369, 6.475], [13.705, 0.266, 13.433], [4.97, 5.249, 1.017], [10.686, 9.012, 13.335], [3.243, 6.924, 4.006], [0.906, 5.174, 1.284], [9.039, 12.368, 12.218], [0.693, 2.526, 10.087], [2.692, 3.74, 4.989], [11.487, 8.701, 3.25], [10.363, 8.884, 7.721], [12.951, 6.119, 10.618], [11.938, 12.36, 6.798], [1.746, 5.673, 7.849], [2.642, 5.282, 11.652], [9.925, 5.499, 6.556], [8.492, 2.172, 12.277], [5.542, 0.356, 12.307], [11.452, 0.228, 10.178], [13.785, 9.083, 8.08]]}}, "run_times": ["melt and quench on a learned NEP in LAMMPS, and an anneal on PET-MAD-S 1.6, 6 runs (100 atoms): 1,548 to 1,583 s each on 4 vCPUs (AMD EPYC).", "r²SCAN+rVV10 relaxation in VASP, 6 runs (100 atoms): 282 to 764 s each on 16 vCPUs (AMD EPYC, Intel Xeon).", "r²SCAN response to a field in VASP, 3 runs (100 atoms): 1,704 to 2,268 s each on 16 vCPUs (AMD EPYC).", "r²SCAN+rVV10 force constants in VASP, 3 runs (100 atoms): 320 to 693 s each on 16 vCPUs (AMD EPYC, Intel Xeon).", "r²SCAN+rVV10 elastic constants in VASP, 6 runs (100 atoms): 573 to 959 s each on 16 vCPUs (AMD EPYC, Intel Xeon).", "HSE06 levels in VASP, 4 runs (100 atoms): 119 to 212 s each on 16 vCPUs (AMD EPYC, Intel Xeon).", "r²SCAN optical spectrum in VASP, 4 runs (100 atoms): 332 to 698 s each on 16 vCPUs (AMD EPYC, Intel Xeon).", "r²SCAN response to a field in VASP, with no result: 80 s on 16 vCPUs (AMD EPYC)."]}